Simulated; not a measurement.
{"formula": "C3H9Cl3GaOP", "space_group": "Cc", "property": "dielectric response", "method": {"name": "r²SCAN perturbation theory for the field, and r²SCAN+rVV10 finite displacements for the vibrations, at 0 K", "program": "dft"}, "notes": ["Harmonic stretches of bonds to H lie several per cent above the real ones.", "Any group that turns in the real crystal, and would add to the static permittivity, is held here in one orientation.", "The indices and the reflectance, at normal incidence, hold well below the gap and above the vibrations, and the polarisability is by Clausius and Mossotti's relation. A single permittivity is a mean over directions, and the single index and the reflectance follow from the mean electronic permittivity. The principal indices are listed lowest first, and the birefringence is their spread.", "Tensors have x along a and y in the plane of a and b, and a Born tensor is that of the atom at its site's listed position, with a row for each direction of the field. An element's sites are numbered in the structure's order.", "The listed frequencies are harmonic, at Γ and transverse, with each degenerate set given once. Stability away from Γ wasn't calculated.", "The static permittivity is for a cell that keeps its shape, so it leaves out any part from a piezoelectric strain.", "The remaining notes are on the crystal's structure and ground state.", "In a crystal of molecules, the gap in r²SCAN+rVV10 was typically 35 to 45% narrower than by G₀W₀ in our tests."], "caution": "Some of these results are doubtful; see the notes after them.", "structure": {"cell": {"a": 8.114, "b": 10.113, "c": 12.179, "beta": 106.47}, "sites": [["Ga", "4a", -0.0001, 0.2471, -0.0028], ["H", "4a", 0.0373, 0.1021, 0.3008], ["H", "4a", 0.0257, 0.3113, 0.6978], ["H", "4a", 0.0279, 0.1921, 0.5908], ["H", "4a", 0.0687, 0.3623, 0.5691], ["H", "4a", 0.2836, 0.1706, 0.8726], ["H", "4a", 0.2808, 0.0441, 0.7698], ["H", "4a", 0.3348, 0.4423, 0.8192], ["H", "4a", 0.383, 0.4851, 0.6905], ["H", "4a", 0.4779, 0.1207, 0.844], ["C", "4a", 0.087, 0.2829, 0.6321], ["C", "4a", 0.3405, 0.1368, 0.8064], ["C", "4a", 0.401, 0.4104, 0.7574], ["P", "4a", 0.3112, 0.2576, 0.6962], ["O", "4a", 0.3982, 0.2042, 0.6082], ["Cl", "4a", 0.1388, 0.0629, 0.043], ["Cl", "4a", 0.1758, 0.4062, 0.9868], ["Cl", "4a", 0.3019, 0.2686, 0.3348]], "relaxed_in": "r²SCAN+rVV10", "starting_structure": "a measured one from the Crystallography Open Database"}, "values": {"static_permittivity": 3.67, "electronic_permittivity": 2.48, "ionic_permittivity": 1.19, "refractive_index": 1.58, "principal_refractive_indices": [1.564, 1.579, 1.582], "birefringence": 0.018, "reflectance_below_the_gap": 0.05, "electronic_polarisability_Å3_per_formula_unit": 18.9, "static_permittivity_tensor": [[3.64, 0, 0.28], [0, 3.65, 0], [0.28, 0, 3.71]], "electronic_permittivity_tensor": [[2.48, 0, 0.03], [0, 2.49, 0], [0.03, 0, 2.47]], "born_charges_e": [{"site": "Ga", "mean": 2.61, "tensor": [[2.65, 0.06, -0.06], [0.17, 2.5, -0.14], [-0.07, 0, 2.67]]}, {"site": "H1", "mean": 0.12, "tensor": [[0.12, 0.13, -0.06], [0.04, 0.12, -0.03], [0, 0.07, 0.11]]}, {"site": "H2", "mean": 0.1, "tensor": [[0.1, 0.04, -0.03], [0.03, 0.09, -0.03], [0.04, -0.06, 0.1]]}, {"site": "H3", "mean": 0.11, "tensor": [[0.13, 0.02, 0], [-0.09, 0.11, -0.03], [-0.04, 0.01, 0.1]]}, {"site": "H4", "mean": 0.1, "tensor": [[0.09, -0.01, 0], [0.09, 0.15, 0.03], [-0.05, 0.01, 0.06]]}, {"site": "H5", "mean": 0.09, "tensor": [[0.11, 0, 0.02], [0.04, 0.09, -0.03], [-0.02, 0.03, 0.08]]}, {"site": "H6", "mean": 0.1, "tensor": [[0.11, -0.04, 0.02], [-0.02, 0.05, 0.06], [-0.01, -0.04, 0.14]]}, {"site": "H7", "mean": 0.12, "tensor": [[0.1, 0.06, -0.01], [0.01, 0.15, -0.01], [-0.04, -0.03, 0.12]]}, {"site": "H8", "mean": 0.11, "tensor": [[0.13, -0.04, 0.02], [-0.08, 0.06, -0.05], [0.01, 0.07, 0.13]]}, {"site": "H9", "mean": 0.11, "tensor": [[0.1, 0.06, -0.06], [-0.02, 0.15, -0.02], [0.02, 0.01, 0.07]]}, {"site": "C1", "mean": -0.51, "tensor": [[-0.63, 0.02, -0.1], [-0.01, -0.44, 0.06], [-0.06, 0.02, -0.45]]}, {"site": "C2", "mean": -0.49, "tensor": [[-0.43, -0.03, 0.02], [-0.04, -0.5, 0.14], [0, 0.13, -0.55]]}, {"site": "C3", "mean": -0.54, "tensor": [[-0.49, 0, 0], [-0.04, -0.62, -0.05], [-0.02, -0.1, -0.5]]}, {"site": "P", "mean": 2.44, "tensor": [[2.6, -0.26, -0.43], [0.1, 2.13, 0.01], [-0.42, 0.34, 2.59]]}, {"site": "O", "mean": -1.75, "tensor": [[-2.07, 0.13, 1.11], [-0.02, -1.05, -0.1], [1.11, -0.24, -2.13]]}, {"site": "Cl1", "mean": -0.88, "tensor": [[-0.76, 0.25, -0.09], [0.22, -1.19, 0.23], [-0.05, 0.21, -0.7]]}, {"site": "Cl2", "mean": -0.93, "tensor": [[-0.97, -0.42, 0.01], [-0.41, -1.18, -0.02], [0, -0.03, -0.65]]}, {"site": "Cl3", "mean": -0.91, "tensor": [[-0.91, 0.04, -0.37], [0.04, -0.63, 0.02], [-0.4, 0.01, -1.19]]}], "infrared_active_frequencies_cm-1": [26, 39, 43, 55, 56, 56, 63, 69, 71, 80, 84, 89, 93, 109, 109, 124, 126, 130, 132, 142, 143, 150, 150, 160, 167, 169, 176, 201, 209, 214, 216, 231, 234, 247, 248, 266, 269, 325, 327, 334, 334, 355, 358, 374, 376, 385, 392, 459, 461, 689, 690, 761, 761, 768, 769, 779, 780, 863, 863, 868, 869, 958, 958, 959, 959, 966, 969, 1090, 1105, 1304, 1306, 1308, 1310, 1321, 1322, 1418, 1420, 1427, 1429, 1431, 1435, 1437, 1437, 1443, 1446, 1447, 1461, 3027, 3027, 3034, 3034, 3040, 3040, 3116, 3116, 3129, 3129, 3131, 3131, 3132, 3133, 3133, 3133, 3142, 3142], "permittivity_that_each_adds": [0.02, 0.07, 0.0, 0.02, 0.01, 0.01, 0.0, 0.06, 0.02, 0.08, 0.02, 0.02, 0.09, 0.01, 0.0, 0.0, 0.0, 0.01, 0.01, 0.09, 0.05, 0.0, 0.15, 0.01, 0.01, 0.0, 0.01, 0.0, 0.0, 0.0, 0.0, 0.0, 0.0, 0.0, 0.02, 0.0, 0.01, 0.0, 0.01, 0.04, 0.0, 0.02, 0.01, 0.04, 0.06, 0.03, 0.02, 0.02, 0.01, 0.0, 0.0, 0.0, 0.0, 0.0, 0.0, 0.0, 0.0, 0.01, 0.0, 0.0, 0.0, 0.0, 0.0, 0.0, 0.01, 0.0, 0.01, 0.06, 0.0, 0.0, 0.0, 0.0, 0.0, 0.0, 0.0, 0.0, 0.0, 0.0, 0.0, 0.0, 0.0, 0.0, 0.0, 0.0, 0.0, 0.0, 0.0, 0.0, 0.0, 0.0, 0.0, 0.0, 0.0, 0.0, 0.0, 0.0, 0.0, 0.0, 0.0, 0.0, 0.0, 0.0, 0.0, 0.0, 0.0], "other_optical_frequencies_cm-1": [], "highest_polar_longitudinal_frequency_cm-1": 3143}, "ground_state": {"method": "r²SCAN+rVV10", "program": "dft", "energy_above_hull_meV_per_atom": 0, "magnetic_order": "none"}, "notes_on_the_results": {"notes": ["Of the 1.19 that the ions add to the mean permittivity, 0.15 comes from the vibration at 150 cm⁻¹ (kinetic energy 55% Cl and 23% Ga) and 0.09 from that at 93 cm⁻¹ (34% C, 33% Cl, 14% P and 12% H). The polar vibrations' mean frequency, weighted by what each adds and taken over inverse squares, is 95 cm⁻¹. That leaves out those under 39 cm⁻¹, which together add only 0.02.", "The lowest optical vibration's kinetic energy is 38% Cl, 21% O, 19% Ga and 12% C, and the highest one's 91% H.", "The lowest vibration at Γ, at 26 cm⁻¹, is too near zero to tell whether the crystal would distort."], "on_the_method": {"known_error": "In our tests against measurements, in r²SCAN, electronic permittivities of main-group and closed-shell compounds were typically 4% too high (65 crystals), and static ones under 20 were 4% off (85, mostly measured at room temperature), but no tested crystal was molecular or hydrogen-bonded."}}, "run_times": {"this_property": ["r²SCAN+rVV10 finite-difference Γ-point phonons with their ground state (36 atoms, 24 k-points): 4.9 min on 16 vCPUs (AMD EPYC).", "r²SCAN DFPT permittivity and Born charges with their ground state (36 atoms, 24 k-points, further k-points of its own for the field's response): 14 s on 16 vCPUs (AMD EPYC).", "Together these used 82 vCPU-minutes."]}}